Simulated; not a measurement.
{"formula": "Ca2In2O5", "space_group": "Ima2", "property": "spontaneous polarisation and its reversal", "method": {"name": "r²SCAN, by the Berry phase along a path from a relaxed non-polar structure, at 0 K", "program": "The DFT code, with our own scripts for that structure, the path, the branch and the barrier", "known_error": "In our tests on 22 ferroelectric phases, the polarisation at 0 K was typically 28% from the one measured at finite temperature and usually too high, by half or more in all five with barriers under 5 meV per atom. At worst it was 6.6 times the measured one in SrBi₂Ta₂O₉ and 3.5 times in Sn₂P₂S₆, or 1.9 and 2.3 times other published values, which we took up only after seeing those misses. No measurement tests the barrier or the field."}, "notes": ["The polarisation by this route is the change from the reference, a non-polar structure halfway to the reversed crystal, on the one branch that the Berry phase follows over 7 points of a path from there to the crystal, which are interpolated and not relaxed. It is the charge that this route carries, and one that moves other atoms, or turns whole molecules, can give another size or the opposite sign.", "The reference was relaxed with its symmetry held, and is given with its own axes, origin and order of sites.", "The shifts of the crystal's sites run from the reference to the crystal, and are measured from the mean of the O atoms.", "The reference is the top of the path. Another route could be easier.", "The ideal field comes from the path's steepest slope of the energy against the polarisation, with the whole crystal turning over at once. Real crystals switch at far lower fields, by moving the walls between domains, if they don't break down first.", "The remaining notes are on the crystal's structure and ground state.", "The gap of an oxide of Zn, Cd, In or tetravalent Sn in r²SCAN is often half the real one."], "caution": "The crystal's structure or ground state is in some doubt; see the notes after the results.", "structure": {"cell": {"a": 15.038, "b": 5.889, "c": 5.76}, "sites": [["Ca", "8c", 0.1103, 0.0164, 0], ["In", "4a", 0, 0, 0.4731], ["In", "4b", 0.25, 0.547, 0.0196], ["O", "4b", 0.25, 0.619, 0.38], ["O", "8c", 0.0335, 0.7392, 0.2292], ["O", "8c", 0.1395, 0.1138, 0.4017]], "relaxed_in": "r²SCAN", "starting_structure": "a guess, made by putting other elements into another crystal's structure, and relaxing or resizing it with learned potentials"}, "values": {"spontaneous_polarisation_μC_per_cm2": null, "switching_barrier_upper_bound_meV_per_atom": 61.0, "polar_well_depth_upper_bound_meV_per_atom": 35.5, "ideal_switching_field_upper_bound_MV_per_cm": 21.8, "polarisation_by_this_route_μC_per_cm2": 49.0, "its_components_along_the_axes_μC_per_cm2": {"c": 49.0}, "quanta_between_branches_μC_per_cm2": {"c": 36.2}, "shifts_along_the_polarisation_Å": {"Ca": 0.41, "In1": 0.26, "In2": 0.53, "O1": -0.28, "O2": 0.29, "O3": -0.15}, "reference_band_gap_eV": 1.32, "reference_energy_above_the_crystal_meV_per_atom": 61.0, "reference_structure": {"space_group": "Imma", "cell": {"a": 5.588, "b": 15.427, "c": 5.969}, "sites": [["Ca", "8h", 0, 0.1083, 0.4829], ["In", "4a", 0, 0, 0], ["In", "4e", 0, 0.25, 0.9465], ["O", "4e", 0, 0.25, 0.6034], ["O", "8g", 0.25, 0.5321, 0.25], ["O", "8h", 0, 0.1368, 0.1085]]}}, "ground_state": {"method": "r²SCAN", "program": "dft", "energy_above_hull_meV_per_atom": 101, "magnetic_order": "none"}, "notes_on_the_results": {"notes": ["The polarisation is given as this route's and not as the crystal's, since a second route gives another, and might be the easier if its path were relaxed.", "The path has a gap at every point that was calculated.", "Another reference, in space group C2/c, lies 35.5 meV per atom above the crystal, so the polar well is at most that deep. Its unrelaxed path's barrier is 63.1 meV per atom. By that route the polarisation would be 23.3 μC/cm² along −c, since other atoms end in other places, and so more or less charge is carried across the crystal.", "The remaining notes are on the crystal's structure and ground state.", "Another structure of this formula, one from the Materials Project in space group Pnma, lies 31 meV per atom below the crystal."]}, "run_times": {"this_property": ["The learned potential PET-OMat, screening of polarisation-switching paths (18 atoms, 2 paths): 13 s on 4 vCPUs (Intel Xeon).", "r²SCAN relaxation, 2 runs (18 atoms): 8 s (36 k-points, 2 steps) and 73 s (32 k-points, 16 steps) on 16 vCPUs.", "r²SCAN relaxation (18 atoms, 32 k-points, 8 steps): 74 s on 4 vCPUs (Intel Xeon).", "r²SCAN single point (18 atoms, 160 k-points): 9 s on 16 vCPUs (Intel Xeon).", "r²SCAN single point (18 atoms, 147 k-points): 32 s on 4 vCPUs (Intel Xeon).", "r²SCAN single point with band energies, 2 runs (18 atoms): 11 s (36 k-points, bands at 85 k-points) and 14 s (32 k-points, bands at 61 k-points) on 16 vCPUs.", "r²SCAN single point with band energies, 2 runs (18 atoms): 16 s (32 k-points, bands at 8 k-points) and 20 s (36 k-points, bands at 10 k-points) on 4 vCPUs (Intel Xeon).", "r²SCAN single point with Berry-phase polarisation, 6 runs (18 atoms, 6×6×6 k-mesh): 41 s to 2.1 min each on 16 vCPUs, summing to 8.1 min.", "r²SCAN single point with Berry-phase polarisation, 7 runs (18 atoms, 6×6×6 k-mesh): 2.1 to 3.8 min each on 4 vCPUs (Intel Xeon), summing to 21 min.", "Together these used 4.2 vCPU-hours."]}}